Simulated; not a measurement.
{"subject": "InGaZnO₄ with Be on 11.1% of the Zn sites (1.4×10²¹ cm⁻³)", "series": ["Dopants on 11.1% of the Zn sites of InGaZnO₄ (1.4×10²¹ cm⁻³)", "Be on Zn in InGaZnO₄"], "host": {"name": "InGaZnO₄", "space_group": "R3m", "conventional_vectors_ang": {"a": [-1.655, 2.867, 0.0], "b": [3.311, 0.0, 0.0], "c": [0.0, 0.0, -25.765]}, "about": "Its lattice was relaxed beforehand in our DFT code, with r²SCAN. It's a crystal with its Ga and Zn in separate layers. Real IGZO has those mixed, and in transistors is mostly amorphous.", "conduction_edge_at": "Γ", "valence_edge_at": "0.33 of the way from Γ to Z"}, "cell": {"about": "One neutral dopant in a periodic cell with the undoped lattice, so the dopants form an ordered array, all of them substitutional, with no pairs, clusters or compensating defects. It doesn't show whether so much can be dissolved, or how much of it would be active in a real sample. In particular, one neutral dopant can't form a negative DX centre by taking another's electron.", "formula": "Zn8In9Ga9O36Be", "nearest_dopants_apart_ang": 9.9, "vectors_ang": [[-4.966, 8.601, 0.0], [9.932, 0.0, 0.0], [4.966, -0.956, -8.588]]}, "structure": {"method": "r²SCAN in VASP 6.6.1 (our patched build), on a k-mesh of 3×3×3, through Γ, with our own optimiser. PBEsol first relaxed 6 starts with no symmetry in a cell of 63 atoms: the dopant on its site, with its neighbours moved out or in, with a bond broken in either of two ways, and shaken. r²SCAN then relaxed the lowest few there, each with the symmetry that it nearly had, and the best once more with no symmetry and a bond stretched. A form with less symmetry is taken only if it's lower by about 0.03 eV. In r²SCAN, a dopant whose valence differs from the replaced atom's began with a moment, and unless one is given lost it, or was lower without it. A hybrid's own relaxation, which wasn't run, might trap a carrier that this leaves free.", "site": "Zn site, beside 4 O", "point_group": "m", "dopant's_move_ang": 0.06, "bonds_ang": ["O 1.716", "O 1.748", "O 1.748", "O 1.753"], "the_replaced_atom's_bonds_ang": ["O 1.969", "O 1.993", "O 1.993", "O 1.993"], "atoms_near_the_dopant_ang": ["Be 0.000 0.000 0.000", "O 0.000 0.006 -1.716", "O -1.433 -0.824 0.568", "O 1.433 -0.824 0.568", "O 0.000 1.656 0.572", "O 0.000 -0.004 2.766", "Ga 0.000 1.871 2.569", "Ga -1.628 -0.935 2.577", "Ga 1.628 -0.935 2.577", "Zn -1.620 2.812 0.075", "Zn 1.620 2.812 0.075", "Zn 1.625 -2.811 0.086", "Zn -1.625 -2.811 0.086", "Zn 3.255 -0.006 0.076", "Zn -3.256 -0.006 0.076", "In -1.644 -0.952 -2.890", "In 1.644 -0.952 -2.890", "In 0.000 1.896 -2.934", "O -1.648 2.865 -1.904", "O 1.648 2.865 -1.904", "O 1.644 -2.880 -1.891", "O -1.644 -2.880 -1.891", "O 3.322 -0.004 -1.902", "O -3.322 -0.004 -1.902", "O 3.315 1.915 0.619", "O -3.315 1.915 0.619", "O 0.000 -3.830 0.631", "O -1.661 -2.838 2.515", "O 1.661 -2.838 2.515", "O 3.293 -0.015 2.513", "O -3.293 -0.015 2.513", "O 1.637 2.852 2.530", "O -1.637 2.852 2.530"], "notes": ["This cell's shape keeps only a mirror of the crystal's symmetry."]}, "lattice_strain": {"method": "r²SCAN in VASP 6.6.1 (our patched build): the doped cell's stress, less the undoped cell's and corrected for the plane waves' cutoff and the forces left on its atoms, over the host's stiffness. This is the strain that would free the cell, to first order, averaged over the dopant's orientations. It includes the free carriers' own effect. The bands below are at the undoped lattice, and the gap's further change is the undoped host's under this strain, in r²SCAN.", "known_error": "Against measured lattices, for 17 dopants in Si, Ge, diamond, GaAs, GaSb and two oxides, the median error in the strain over the dopants' density was 0.25 Å³, or 9%, with every sign right, which passed our check. In those oxides, Nb's in SrTiO₃ was 1% too large, and Sn's in In₂O₃ 37% too small. It has no layered host.", "mean_linear_strain_percent": -0.466, "by_axis_percent": {"across c": -0.28, "along c": -0.84}, "linear_strain_over_the_dopants'_density_ang3": -3.42, "gap's_further_change_eV": 0.063}, "bands": {"method": "Each method is a self-consistent run in VASP 6.6.1 (our patched build) on the structure above, with a Gaussian smearing of 0.08 eV and no spin–orbit coupling. Our own script unfolds its orbitals by projecting them on the host's Bloch states. A doped cell's band edge is where most of the weight of the host's edge state has gone, so the dopant's own states may lie in the gap beyond it. Where the dopant splits degenerate states, an edge or valley is the mean of those that fold onto one k-point of the cell. Changes are from the same cell with no dopant, and an edge's own shift is against the mean potential at the cores of the host's atoms beyond the dopant's neighbours. A share on an atom is that of the weight within all the atoms' spheres. Carriers count as free where over half of their orbital (or 35%, if that gives a whole number of them) lies on the host's few states nearest the edge, or nearly all on its nearest dozen, and the edge itself holds some. Two filled orbitals that share one such state evenly count as one. The plane waves reach 430 eV, with the PAW files Be_GW, Ga_d_GW, In_d_GW, O_GW and Zn_GW. The array folds host states near the conduction edge onto each other, and the dopant's self-consistent potential mixes them. The scattering potential is the root-mean-square matrix element between those that first become nearly level, about 1.51 eV from the edge and 0.73 Å⁻¹ apart, times the cell's volume. Where a second band is nearly level at the same wavevector, the mean includes the element with it too, which may be zero by symmetry. In the Born approximation the rate of scattering between them goes as its square. It isn't a mobility, and says nothing of scattering between other states. It's left out where the dopant mixes them strongly with further levels.", "known_error": "For 11 isovalent dopants in tetrahedral hosts and In₂O₃, HSE06's change of gap, with the lattice free, always had the measured sign, and a median error of 0.02 eV, or 18% (15 to 34% in the meta-GGAs). It missed our check on the differences between one host's dopants. In our tests on F in ZnO and Al in Si, a cutoff of 620 eV with finer grids moved the meta-GGAs' change of gap, Fermi level and mass by at most 1%. For Al in 54 atoms of Si, a finer k-mesh moved HSE06's by 3%, 1% and under 1%. The array's shape matters. For 147 dopants in two shapes of cell, scaled to one concentration, r²SCAN's change of gap differed by a median of 0.012 eV (28% of it), and for one in ten by over 0.04 eV, or more than its own size. ", "HSE06, a screened hybrid": {"k_mesh": "2×2×2, shifted off Γ", "spin": "It was run without spin.", "outcome": "It gives no free carriers.", "undoped_gap_eV": 2.995, "gap_change_eV": 0.051, "conduction_edge": {"shift_eV": 0.009, "weight_kept_percent": 100, "on_the_dopant_percent": 0.6}, "valence_edge": {"shift_eV": -0.042, "weight_kept_percent": 82, "on_the_dopant_percent": 0.1}, "gap_between_the_cell's_filled_and_empty_bands_at_the_k_points_run_eV": 3.044, "conduction_band_at_the_level_that_one_electron_for_each_dopant_would_reach": {"slope_over_the_undoped_band's": 0.99, "with_only_the_seven_nearest_put_down_to_the_array": 0.99, "with_the_array's_own_slowing": 0.98, "weight_kept_percent": 98, "on_the_dopant_percent": 0.4, "on_the_replaced_atom_when_undoped_percent": 0.9}, "scattering_potential_for_electrons_eV_ang3": 19.0}, "r²SCAN, a meta-GGA": {"k_mesh": "5×5×5, through Γ", "spin": "It was run without spin.", "outcome": "It gives no free carriers.", "undoped_gap_eV": 1.749, "gap_change_eV": 0.084, "conduction_edge": {"shift_eV": 0.013, "weight_kept_percent": 100, "on_the_dopant_percent": 0.6}, "valence_edge": {"shift_eV": -0.071, "weight_kept_percent": 82, "on_the_dopant_percent": 0.1}, "gap_between_the_cell's_filled_and_empty_bands_at_the_k_points_run_eV": 1.83, "conduction_band_at_the_level_that_one_electron_for_each_dopant_would_reach": {"slope_over_the_undoped_band's": 0.98, "with_only_the_seven_nearest_put_down_to_the_array": 0.98, "with_the_array's_own_slowing": 0.98, "weight_kept_percent": 98, "on_the_dopant_percent": 0.3, "on_the_replaced_atom_when_undoped_percent": 0.8}, "scattering_potential_for_electrons_eV_ang3": 18.0}, "TASK, a meta-GGA made for band gaps": {"k_mesh": "5×5×5, through Γ", "spin": "It was run without spin.", "outcome": "It gives no free carriers.", "undoped_gap_eV": 2.672, "gap_change_eV": 0.086, "conduction_edge": {"shift_eV": 0.01, "weight_kept_percent": 99, "on_the_dopant_percent": 0.5}, "valence_edge": {"shift_eV": -0.076, "weight_kept_percent": 83, "on_the_dopant_percent": 0.1}, "gap_between_the_cell's_filled_and_empty_bands_at_the_k_points_run_eV": 2.754, "conduction_band_at_the_level_that_one_electron_for_each_dopant_would_reach": {"slope_over_the_undoped_band's": 0.98, "with_only_the_seven_nearest_put_down_to_the_array": 0.98, "with_the_array's_own_slowing": 0.98, "weight_kept_percent": 98, "on_the_dopant_percent": 0.3, "on_the_replaced_atom_when_undoped_percent": 0.8}, "scattering_potential_for_electrons_eV_ang3": 19.0}, "LAK, a meta-GGA made for gaps and bonding": {"k_mesh": "5×5×5, through Γ", "spin": "It was run without spin.", "outcome": "It gives no free carriers.", "undoped_gap_eV": 1.981, "gap_change_eV": 0.083, "conduction_edge": {"shift_eV": 0.01, "weight_kept_percent": 100, "on_the_dopant_percent": 0.6}, "valence_edge": {"shift_eV": -0.073, "weight_kept_percent": 82, "on_the_dopant_percent": 0.1}, "gap_between_the_cell's_filled_and_empty_bands_at_the_k_points_run_eV": 2.061, "conduction_band_at_the_level_that_one_electron_for_each_dopant_would_reach": {"slope_over_the_undoped_band's": 0.99, "with_only_the_seven_nearest_put_down_to_the_array": 0.99, "with_the_array's_own_slowing": 0.98, "weight_kept_percent": 98, "on_the_dopant_percent": 0.3, "on_the_replaced_atom_when_undoped_percent": 0.9}, "scattering_potential_for_electrons_eV_ang3": 20.0}, "agreement": "The methods agree on the number of free carriers. At the undoped lattice the gap widens in HSE06, r²SCAN, TASK and LAK."}, "run_times": ["PBEsol relaxation of a doped cell in VASP, 6 runs (63 atoms): 222 to 397 s each on 8 vCPUs (AMD EPYC, Intel Xeon).", "r²SCAN relaxation of a doped cell in VASP, 2 runs (63 atoms): 1,642 to 4,885 s each on 32 vCPUs (AMD EPYC, Intel Xeon).", "r²SCAN stress of the doped cell in VASP (63 atoms): 3,330 s on 32 vCPUs (AMD EPYC).", "r²SCAN stress of the undoped cell in VASP (63 atoms): 3,792 s on 32 vCPUs (AMD EPYC).", "r²SCAN bands of the doped cell in VASP (63 atoms): 2,430 s on 32 vCPUs (Intel Xeon).", "r²SCAN bands of the undoped cell in VASP (63 atoms): 2,263 s on 32 vCPUs (AMD EPYC).", "TASK bands of the doped cell in VASP (63 atoms): 2,363 s on 32 vCPUs (AMD EPYC).", "TASK bands of the undoped cell in VASP (63 atoms): 4,301 s on 32 vCPUs (AMD EPYC).", "LAK bands of the doped cell in VASP (63 atoms): 1,913 s on 32 vCPUs (AMD EPYC).", "LAK bands of the undoped cell in VASP (63 atoms): 1,437 s on 32 vCPUs (Intel Xeon).", "HSE06 bands of the doped cell in VASP (63 atoms): 7,737 s on 32 vCPUs (Intel Xeon).", "HSE06 bands of the undoped cell in VASP (63 atoms): 5,249 s on 32 vCPUs (AMD EPYC)."]}